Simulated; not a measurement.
{"material": "amorphous Si₈₇Ge₁₃ oxide", "family": "silicate glasses and oxynitrides", "design": {"base": "Si", "second": "Ge", "second_percent": 13, "third": null, "third_percent": 0, "fourth": null, "fourth_percent": 0, "nitrogen": 0}, "nominal_atomic_percent": {"Ge": 4.33, "O": 66.67, "Si": 29.0}, "method": "One cell of this glass, which learned potentials quenched from the melt and DFT then relaxed. One cell's values scatter about the glass's. Springs kept the hot anions from pairing. So fast a quench leaves more disorder than a real glass has, and the composition may really crystallise or unmix. VASP then calculated the cells in r²SCAN+rVV10 at one k-point, without spin. A cell counts as relaxed if no force is over 0.15 eV/Å. A learned potential proposes how the ions follow a strain or a field, and directions in which it slides are pinned. That can leave one cell's modulus a fifth too high. The moduli are Voigt's averages, an upper bound. Neighbours are counted within 1.32 times the cation's usual distance to its three nearest anions, and their means are over the cations. The mean bond length averages each kind of bond's median. The formation energy is from the elements' crystals and molecules, whose runs had their own cutoff and k-meshes, with no correction. The electrons' responses are plain r²SCAN's. The spectrum is of independent electrons on a finer mesh, with the empty bands raised by HSE06's shift. Tauc's line is fitted where α is 30,000 to 100,000 per cm, and no gap is given where it ends well below the cells' lowest transitions. The index is at 633 nm, from ε∞ in a finite field, with that spectrum's dispersion.", "check_against_measurements": {"summary": "Against measurements on dense films and bulk glasses of oxides and oxynitrides, this method's mean error, and its root-mean-square error in a change, were: density 1% low and 5% (45 cases); Young's modulus 18% low and 21% (29 cases); index 1% high and 3% (34 cases); dielectric constant κ 3% low and 37% (76 cases); Tauc gap 13% low and 23% (31 cases, and 1 with no value). Over amorphous materials of all sorts, they were 1% high and 2% for 50 bond lengths, and 1% high and 13% for 53 coordination numbers. No formation energy or thermal conductivity was compared.", "properties": {"density": {"bar": "met", "least_change_taken_as_resolved": "12%"}, "Young's modulus": {"bar": "missed, with an error in a change of 21% (23% among films), against a bar of 11% and 64% for predicting no change", "least_change_taken_as_resolved": "26%"}, "refractive index": {"bar": "missed, with an error in a change of 4.1% among films, against a bar of 3.5% and 19% for predicting no change", "least_change_taken_as_resolved": "7%"}, "dielectric constant κ": {"bar": "missed, with an error in a change of 37% (45% among films), against a bar of 15% and 90% for predicting no change", "least_change_taken_as_resolved": "57%"}, "Tauc gap": {"bar": "missed, with an error in a change of 23%, against a bar of 9% and 39% for predicting no change", "least_change_taken_as_resolved": "26%"}, "mean bond length": {"bar": "missed, with an error in a change of 2.7% among films, against a bar of 2% and 22% for predicting no change", "least_change_taken_as_resolved": "4%"}, "mean coordination number": {"bar": "missed, with an error in a change of 13% (15% among films), against a bar of 10% and 69% for predicting no change", "least_change_taken_as_resolved": "17%"}}}, "atoms_in_the_cell": {"Ge": 4, "O": 66, "Si": 29}, "density_g_per_cm3": 2.407, "youngs_modulus_gpa": 52.657, "mean_coordination": 4.03, "mean_bond_length_angstrom": 1.64, "formation_energy_ev_per_atom": -2.8, "static_dielectric_constant": 3.948, "refractive_index": 1.482, "tauc_gap_ev": 5.314, "bulk_modulus_gpa": 39.065, "shear_modulus_gpa": 20.644, "electronic_dielectric_constant": 2.171, "hse06_gap_between_levels_at_gamma_ev": 5.45, "failures": [], "structure_from_the_learned_potential": {"cubic_cell_side_angstrom": 11.457, "positions_angstrom": {"Ge": [[6.188, 10.079, 10.841], [0.875, 5.322, 6.316], [3.437, 7.266, 2.308], [2.615, 7.121, 10.71]], "O": [[9.292, 7.16, 3.333], [1.779, 3.738, 2.99], [7.673, 10.484, 4.388], [5.365, 3.831, 9.798], [0.877, 6.68, 10.756], [8.903, 9.673, 2.24], [2.188, 6.046, 1.95], [6.027, 1.832, 8.247], [5.072, 6.657, 1.791], [1.125, 8.675, 5.413], [0.114, 3.942, 6.943], [9.804, 5.643, 11.293], [4.834, 4.758, 5.524], [7.456, 6.197, 10.161], [8.411, 0.797, 7.984], [1.058, 1.549, 10.887], [8.082, 7.874, 8.262], [2.942, 3.358, 10.788], [8.002, 2.986, 9.406], [10.528, 2.219, 8.691], [0.517, 1.579, 3.722], [8.364, 7.518, 0.913], [1.652, 2.665, 8.6], [5.618, 2.321, 4.755], [2.879, 7.902, 9.145], [5.491, 7.422, 8.602], [6.72, 4.436, 7.677], [6.976, 8.237, 3.23], [4.045, 9.376, 7.375], [4.962, 0.244, 3.181], [6.968, 8.644, 10.425], [4.521, 10.153, 10.336], [2.306, 5.049, 5.47], [11.201, 5.337, 2.831], [3.703, 5.773, 10.426], [5.843, 4.411, 3.116], [5.528, 9.305, 5.28], [6.261, 10.763, 7.434], [0.034, 0.189, 1.462], [8.789, 5.893, 6.7], [3.737, 6.829, 6.773], [6.136, 10.081, 1.144], [7.349, 0.537, 2.208], [4.853, 4.222, 0.83], [2.723, 8.789, 3.097], [10.139, 8.267, 6.709], [4.393, 0.139, 5.772], [8.919, 3.237, 6.963], [7.303, 5.209, 1.102], [0.573, 4.422, 0.621], [7.384, 4.277, 5.142], [4.882, 0.72, 0.592], [0.258, 7.948, 3.076], [7.781, 8.115, 5.676], [3.113, 1.841, 4.271], [0.808, 6.767, 7.316], [3.14, 8.036, 0.625], [2.279, 1.508, 1.799], [3.412, 1.005, 9.818], [3.799, 6.719, 4.054], [2.431, 10.963, 0.273], [11.196, 6.43, 5.156], [0.661, 10.46, 3.68], [9.728, 0.361, 3.419], [6.948, 11.393, 9.962], [11.427, 4.554, 9.513]], "Si": [[5.029, 10.282, 6.478], [1.392, 0.661, 0.742], [4.028, 7.863, 8.001], [5.889, 3.925, 4.627], [3.726, 5.93, 5.417], [10.809, 6.71, 3.513], [6.929, 7.488, 9.324], [8.364, 8.141, 2.379], [5.775, 5.202, 1.725], [5.806, 0.093, 1.81], [1.127, 4.877, 2.075], [8.679, 7.51, 6.835], [1.944, 2.171, 3.228], [6.968, 9.035, 4.644], [2.281, 2.147, 9.993], [0.108, 7.753, 6.225], [1.293, 8.988, 3.775], [8.256, 6.097, 0.13], [7.958, 4.49, 6.62], [11.381, 5.368, 10.917], [3.81, 11.431, 11.011], [4.547, 1.128, 4.493], [6.874, 0.437, 8.411], [8.977, 2.284, 8.281], [6.487, 3.297, 8.821], [11.294, 0.255, 3.086], [4.224, 4.319, 10.824], [0.195, 3.351, 8.477], [8.39, 11.016, 3.024]]}}, "structure_relaxed_by_dft": {"cubic_cell_side_angstrom": 11.424, "positions_angstrom": {"Ge": [[6.168, 10.041, 10.82], [0.873, 5.308, 6.294], [3.441, 7.27, 2.304], [2.594, 7.114, 10.694]], "O": [[9.28, 7.167, 3.337], [1.803, 3.748, 2.976], [7.615, 10.458, 4.37], [5.354, 3.839, 9.764], [0.855, 6.68, 10.738], [8.861, 9.658, 2.229], [2.191, 6.052, 1.922], [6.007, 1.828, 8.214], [5.076, 6.648, 1.793], [1.152, 8.664, 5.412], [0.096, 3.928, 6.906], [9.775, 5.604, 11.254], [4.84, 4.748, 5.515], [7.421, 6.164, 10.138], [8.386, 0.777, 7.959], [1.043, 1.535, 10.84], [8.063, 7.836, 8.24], [2.941, 3.319, 10.749], [7.984, 2.971, 9.379], [10.509, 2.198, 8.67], [0.505, 1.608, 3.71], [8.355, 7.482, 0.914], [1.661, 2.661, 8.552], [5.616, 2.303, 4.755], [2.845, 7.882, 9.124], [5.467, 7.411, 8.589], [6.721, 4.436, 7.651], [6.946, 8.197, 3.22], [4.007, 9.355, 7.367], [4.933, 0.236, 3.18], [6.969, 8.617, 10.406], [4.503, 10.087, 10.302], [2.311, 5.014, 5.463], [11.178, 5.339, 2.805], [3.665, 5.754, 10.39], [5.814, 4.375, 3.104], [5.486, 9.259, 5.269], [6.24, 10.713, 7.416], [0.011, 0.193, 1.467], [8.798, 5.876, 6.665], [3.723, 6.805, 6.764], [6.1, 10.034, 1.159], [7.31, 0.547, 2.191], [4.828, 4.214, 0.827], [2.749, 8.804, 3.098], [10.12, 8.255, 6.68], [4.368, 0.138, 5.768], [8.904, 3.215, 6.941], [7.288, 5.177, 1.111], [0.59, 4.398, 0.605], [7.385, 4.262, 5.112], [4.848, 0.701, 0.579], [0.286, 7.947, 3.074], [7.754, 8.096, 5.663], [3.103, 1.843, 4.26], [0.82, 6.748, 7.31], [3.148, 8.039, 0.626], [2.257, 1.502, 1.786], [3.39, 0.965, 9.762], [3.772, 6.705, 4.045], [2.4, 10.909, 0.269], [11.195, 6.421, 5.136], [0.664, 10.459, 3.692], [9.684, 0.369, 3.432], [6.912, 11.368, 9.944], [11.403, 4.549, 9.466]], "Si": [[4.998, 10.245, 6.467], [1.368, 0.65, 0.733], [4.0, 7.842, 7.99], [5.884, 3.904, 4.616], [3.721, 5.909, 5.407], [10.798, 6.708, 3.497], [6.909, 7.462, 9.303], [8.337, 8.122, 2.373], [5.758, 5.184, 1.724], [5.768, 0.088, 1.805], [1.141, 4.875, 2.054], [8.666, 7.492, 6.812], [1.94, 2.179, 3.214], [6.928, 9.0, 4.631], [2.272, 2.12, 9.944], [0.132, 7.745, 6.222], [1.317, 8.994, 3.775], [8.235, 6.062, 0.132], [7.96, 4.478, 6.591], [11.351, 5.347, 10.878], [3.779, 11.365, 10.965], [4.53, 1.124, 4.492], [6.847, 0.428, 8.386], [8.961, 2.26, 8.257], [6.472, 3.294, 8.791], [11.25, 0.275, 3.092], [4.202, 4.304, 10.788], [0.198, 3.337, 8.438], [8.347, 11.002, 3.017]]}}, "run_times": ["melt and quench on the learned potential PET-MAD-S 1.6 (with VASP's single points, to correct its pressure), 6 runs (99 to 102 atoms): 5,363 to 8,078 s each on 4 vCPUs (AMD EPYC).", "r²SCAN+rVV10 relaxation in VASP, 6 runs (99 to 102 atoms): 423 to 1,397 s each on 16 vCPUs (AMD EPYC, Intel Xeon).", "r²SCAN response to a field in VASP, 4 runs (99 to 102 atoms): 968 to 1,791 s each on 16 vCPUs (AMD EPYC, Intel Xeon).", "r²SCAN+rVV10 force constants in VASP, 4 runs (99 to 102 atoms): 893 to 1,333 s each on 16 vCPUs (AMD EPYC).", "r²SCAN+rVV10 elastic constants in VASP, 6 runs (99 to 102 atoms): 1,901 to 2,246 s each on 16 vCPUs (AMD EPYC, Intel Xeon).", "HSE06 levels in VASP, 4 runs (99 to 102 atoms): 153 to 191 s each on 16 vCPUs (AMD EPYC, Intel Xeon).", "r²SCAN optical spectrum in VASP, 4 runs (99 to 102 atoms): 364 to 609 s each on 16 vCPUs (AMD EPYC, Intel Xeon).", "r²SCAN response to a field in VASP (again, by damped steps, as the Born charges had missed their sum rule), 3 runs (99 to 102 atoms): 1,097 to 2,611 s each on 16 vCPUs (AMD EPYC, Intel Xeon)."]}